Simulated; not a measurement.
{"formula": "KCu3Te2", "space_group": "C2/m", "property": "point defect", "of": {"defect": "interstitial Te"}, "method": {"name": "r²SCAN supercell at one k-point, searched from several starting structures in PBEsol, corrected for its size, and set against HSE06's band edges", "program": "VASP 6.6.1, with our DFT code for the band edges and the permittivity, and pydefect 0.10.1 for the correction", "known_error": "This sort of defect wasn't checked systematically, but donors' levels deeper than 0.1 eV were 0.4 eV from measured ones on average, and anion vacancies' 0.6 eV; formation energies were 0.5 eV off for Schottky and Frenkel pairs, nearly all in halides, and a like calculation of neutral oxygen vacancies was 0.8 eV off."}, "notes": ["Charges from 0 to −2 were calculated, in a supercell of 48 atoms whose images lie 9.8 Å apart. There, at one mean-value k-point, away from Γ, VASP relaxed eight defect structures with PBEsol, and then, with r²SCAN, the best at each charge that the defect held. A relaxation stops, often at its first step in the second functional, once it is predicted to gain under 4 meV more in the first or 8 meV in the second, and that gain is counted. One that runs out of steps may have up to 50 meV left. The size correction (after Kumagai and Oba) uses a static permittivity taken as 10 to 20 by axis. In our DFT code's perturbation theory with r²SCAN a polar vibration is too near zero in frequency to fix the permittivity, and that vibration is taken as real and very soft.", "The band edges are HSE06's, by our DFT code, 1.4 eV apart. Aligned by the mean electrostatic potential, HSE06's valence-band top lies 0.41 eV below r²SCAN's, and its conduction-band bottom 0.07 eV above r²SCAN's, whose gap is 0.88 eV with the supercell's settings. These values leave out spin–orbit coupling, which narrows the ground state's gap by 0.06 eV. Unless it is said below, a deep level stays put while those edges move, so its depth changes by that edge's shift.", "Only its likeliest places were calculated, so a lower one may have been missed. Only the nearest neighbours are listed, so longer bonds may be left out.", "The remaining notes are on the crystal's structure and ground state.", "r²SCAN puts Cu's and Ag's filled d levels too high, so such a compound's gap is typically 0.6 to 1.1 eV too narrow, and can close."], "caution": "Some of these results are doubtful; see the notes after them.", "structure": {"cell": {"a": 16.455, "b": 4.233, "c": 8.694, "beta": 111.02}, "sites": [["K", "4i", 0.1312, 0, 0.0438], ["Cu", "4i", 0.0863, 0, 0.4147], ["Cu", "4i", 0.3004, 0, 0.5227], ["Cu", "4i", 0.4173, 0, 0.4094], ["Te", "4i", 0.2034, 0, 0.6993], ["Te", "4i", 0.4782, 0, 0.7513]], "relaxed_in": "r²SCAN", "starting_structure": "a measured one from the Crystallography Open Database"}, "values": {"stable_charges": null, "transition_levels": null, "formation_energy_with_fermi_level_at_valence_band_top_eV": null, "formation_energy_with_fermi_level_in_mid_gap_eV": null}, "ground_state": {"method": "r²SCAN", "program": "our DFT code", "energy_above_hull_meV_per_atom": 20, "magnetic_order": "none"}, "notes_on_the_results": {"notes": ["The defect's levels aren't settled, since at a charge of −1 and −2 the whole cell rearranged. Started from the same rearrangement, the perfect supercell gains nothing that matters in PBEsol, so the rearrangement is the defect's own, and reaches too far for this cell.", "The study goes on without counting those runs of the defect, so none of the numbers below is settled. That leaves no calculated state at a charge of −1 and −2, though one there may be stable. It may lie far lower, so any formation energy below may be far too high, and any charge beyond those that were calculated is a guess. The states that are counted give no level in the gap.", "At a charge of 0, it has 1 Te at 2.73 Å and 3 K at 3.09 to 3.20 Å, and one Cu atom has moved 1.5 Å towards it.", "Formation energy, not settled: 1.50 eV with the Fermi level in mid-gap (1.50 eV at the valence-band top and 1.50 eV at the conduction-band bottom), under the conditions of growth that favour the defect most, with a chemical potential, counted from the element at 0 K, of −0.22 eV for Te, in equilibrium with elemental Cu and solid Cu₇Te₄ from OQMD. Under the conditions that favour it least, it costs 0.12 eV more. These energies put the crystal 20 meV per atom above its competing phases of other formulas, which is within the functional's error, so it is taken as level with them, which narrows the chemical potentials' range or fixes them.", "At a charge of 0 and −2 at least one starting structure didn't settle, or rearranged the whole cell, and is left out. No run was made at a positive charge, since the search stops where PBEsol shows no level of the defect's own for more holes, so such a state isn't ruled out.", "These further numbers aren't settled. States at a charge of −1 and −2 aren't counted, since the whole cell rearranged. If they are counted, then by r²SCAN's own states, at 0, −1 and −2, (0/−2) lies 0.38 eV below the conduction-band bottom, and the uncounted state at a charge of −1 misses being stable by 0.25 eV. In PBEsol the perfect supercell rearranges too, and falls by 0.26 eV, so a rearranged cell's energy may include a gain that isn't the defect's.", "The test by which the rearrangement is called the defect's own counts from a perfect supercell that had already rearranged with no defect. By PBEsol, that cell's atoms had moved by 0.28 Å in the root mean square, and it had fallen by 0.26 eV (5 meV per atom). So at the search's rough settings the crystal itself isn't stable, and the rearrangement may not be the defect's own."]}, "run_times": {"this_property": ["Our DFT code, r²SCAN single point (12 atoms, 36 k-points): 8 s on 4 vCPUs (Intel Xeon 6975P-C).", "Our DFT code, HSE06 single point with band energies (12 atoms, 60 k-points, bands at 3 k-points): 1.7 min on 16 vCPUs (AMD EPYC 9R45).", "Our DFT code, HSE06 single point (12 atoms, 60 k-points): 71 s on 16 vCPUs (AMD EPYC 9R45).", "Our DFT code, r²SCAN single point with band energies (12 atoms, 80 k-points, bands at 4 k-points): 5 s on 16 vCPUs (Intel Xeon).", "Our DFT code, r²SCAN DFPT Γ-point phonons, permittivity and Born charges with their ground state (12 atoms, 96 k-points, further k-points of its own for the field's response): 2.1 min on 16 vCPUs (Intel Xeon).", "pydefect, finite-size charge corrections, 5 runs: 2 to 3 s each on 4 vCPUs (AMD EPYC), summing to 11 s.", "Its runs, timed or not, include those on the perfect crystal, and any on an element, but not those behind its hull of competing phases."]}}